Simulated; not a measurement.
{"formula": "ReBe2", "space_group": "P6_3/mmc", "property": "plasma frequency and Fermi velocity", "method": {"name": "r²SCAN", "program": "The DFT code and BoltzTraP2 26.3.1", "known_error": "In our tests on 28 metals, its plasma frequencies missed the measured ones by 13% in the median and were mostly too high, most of all in the magnets Fe and FeSn, at 1.7 and 2.6 times the measured."}, "notes": ["BoltzTraP2 interpolated the bands from 2366 irreducible k-points. The sums over the Fermi surface are at 300 K, without spin–orbit coupling. The plasma frequency is Drude's, unscreened. All electrons are taken to have one mean free path λ, which isn't calculated. Correlations that make electrons heavier are left out."], "structure": {"cell": {"a": 4.355, "c": 7.112}, "sites": [["Re", "4f", "1/3", "2/3", 0.0621], ["Be", "2a", 0, 0, 0], ["Be", "6h", 0.831, 0.662, 0.25]], "relaxed_in": "r²SCAN", "starting_structure": "a calculated one from the Materials Project"}, "values": {"plasma_frequency_eV": 5.79, "rms_fermi_velocity_1e5_m_per_s": 6.24, "resistivity_times_mean_free_path_1e-16_ohm_m2": 9.57, "lowest_plasma_frequency_eV": 5.33, "highest_plasma_frequency_eV": 6.62, "resistivity_times_mean_free_path_along_best_axis_1e-16_ohm_m2": 7.44, "resistivity_times_mean_free_path_along_worst_axis_1e-16_ohm_m2": 11.2}, "ground_state": {"method": "r²SCAN", "program": "dft", "energy_above_hull_meV_per_atom": 0, "magnetic_order": "none"}, "notes_on_the_results": {"notes": ["The plasma frequency is 5.33 eV in the ab plane and 6.62 along c, with a root mean square of 5.79. On their own k-mesh, these sums have 0.32 states per eV and atom at the Fermi level.", "The resistivity times λ is 11.2 × 10⁻¹⁶ Ω m² in the ab plane and 7.44 along c, with a harmonic mean of 9.57."]}, "run_times": {"this_property": ["r²SCAN single point with band energies (12 atoms, 486 k-points, bands at 64 k-points): 10 s on 4 vCPUs (AMD EPYC).", "r²SCAN single point with band energies, 9 runs (12 atoms, 486 k-points): from 5 s (bands at 135 k-points) to 18 s (bands at 1,183 k-points) on 16 vCPUs (AMD EPYC), summing to 81 s.", "BoltzTraP2, band interpolation and Boltzmann transport, 5 runs (12 atoms, 6 bands): from 9 s (336 irreducible k-points) to 57 s (2,366 irreducible k-points) on 4 vCPUs (AMD EPYC), summing to 1.8 min.", "Together these used 29 vCPU-minutes."]}}